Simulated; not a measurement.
{"formula": "KZnP3O9", "space_group": "R3", "property": "Bader charges", "method": {"name": "r²SCAN, with Bader's analysis of the density", "program": "our DFT code", "known_error": "In our tests on over 100 crystals, our DFT code's and VASP's mean charges of an element differed by 0.01 e in the median, and by about 0.3 e at most, in perchlorates, where our DFT code's match a calculation with all the electrons."}, "notes": ["Sites are numbered by element in the order of the structure's list, and are given only where an element's atoms differ by 0.05 e or more.", "A Bader charge is not an oxidation state: in a salt it's usually smaller, and in an alloy it also counts how the atoms share the space.", "Our own script averages the atoms' charges, and gives any maximum of the density on a bond between two like atoms of a non-metal or metalloid to those atoms.", "The remaining notes are on the crystal's structure and ground state.", "The gap in r²SCAN is typically 20 to 30% too narrow, by our tests."], "caution": "The crystal's structure or ground state is in some doubt; see the notes after the results.", "values": {"mean_charges_e": {"K": 0.91, "Zn": 1.49, "P": 3.86, "O": -1.55}, "charges_of_unlike_sites_e": {"O1": -1.6, "O2": -1.53, "O3": -1.53}, "mean_basin_volumes_Å3": {"K": 19.9, "Zn": 8.5, "P": 3.0, "O": 16.5}}, "structure": {"cell": {"a": 10.177, "c": 6.972}, "sites": [["K", "3a", 0, 0, 0], ["Zn", "3a", 0, 0, 0.492], ["P", "9b", 0.1047, 0.3435, 0.36], ["O", "9b", 0.0534, 0.3512, 0.5749], ["O", "9b", 0.0772, 0.1888, 0.3153], ["O", "9b", 0.189, 0.1144, 0.6696]], "relaxed_in": "r²SCAN", "starting_structure": "a calculated one from the Open Quantum Materials Database"}, "ground_state": {"method": "r²SCAN", "program": "our DFT code", "energy_above_hull_meV_per_atom": 0, "magnetic_order": "none"}, "notes_on_the_results": {"notes": ["The basins leave out 11% of the cell, where the density is under 0.001 electrons per bohr³.", "The remaining notes are on the crystal's structure and ground state.", "Learned potentials relaxed some other structures of this formula and put them higher, and DFT didn't calculate them, so one may still be lower."]}, "run_times": {"this_property": ["Our DFT code, r²SCAN single point with Bader charges (14 atoms, 6×6×6 k-mesh): 31 s on 4 vCPUs (Intel Xeon)."]}}